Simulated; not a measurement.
{"formula": "Hf3ZrAg2", "space_group": "P4mm", "property": "optical response and colour of a metal", "method": {"name": "r²SCAN", "program": "dft", "known_error": "In our tests on 21 metals, its reflectance near 633 nm missed the measured one by 4 percentage points in the median, but by 19 to 28 in copper, TiN and AuAl₂, and in an earlier test by 38 in VN."}, "notes": ["The spectrum is that of independent particles, without local fields or spin–orbit coupling. The free electrons' damping isn't calculated, but taken as 0.1 eV. The transitions between bands are smeared by 0.1 eV, and their lifetimes, which would smooth peaks and dips, are left out.", "A reflectance is a flat surface's at normal incidence, and the colour is that of its mirror reflection in daylight. They and ε are means over polarisations. The film is free-standing and has that mean ε, and the sunlight is AM1.5G. The sphere is far smaller than the wavelength, and a value for a range is a mean over photon energy. The dip is the lowest clear local minimum from 390 to 750 nm, and its place is only rough.", "r²SCAN puts the filled d bands of Ag too high, so any transitions from them begin too low, in a true metal by some tenths of an eV.", "The lowest plasmon is taken as the first energy at which ε₁ rises through zero with an ε₂ under 2, or under 5 if that zero is sharp. The strongest peak of energy loss can lie far higher. Over 8 eV ε₁ often grazes zero, so the plasmon can be many eV wide, and another zero could have counted. Its energy hasn't been tested against measurement."], "structure": {"cell": {"a": 3.222, "c": 11.944}, "sites": [["Hf", "1a", 0, 0, 0], ["Hf", "1a", 0, 0, 0.3256], ["Hf", "1b", 0.5, 0.5, 0.4955], ["Zr", "1b", 0.5, 0.5, 0.8261], ["Ag", "1a", 0, 0, 0.6559], ["Ag", "1b", 0.5, 0.5, 0.162]], "relaxed_in": "r²SCAN", "starting_structure": "a calculated one from the Open Quantum Materials Database"}, "values": {"unscreened_plasma_energy_of_free_electrons_eV": 3.51, "least_unscreened_plasma_energy_over_polarisations_eV": 3.26, "polarisation_of_plasmon_and_onset": "none, as they are those of the mean ε", "lowest_plasmon_eV": 13.42, "interband_onset_eV": null, "reflectance_percent": {"450 nm": 56, "550 nm": 51, "633 nm": 53, "650 nm": 54}, "permittivity_at_633_nm": {"ε1": 2.1, "ε2": 20}, "dip_in_reflectance": {"wavelength_nm": 600, "reflectance_percent": 51}, "interband_ε2": {"0.5 eV": 30, "0.75 eV": 39, "1 eV": 35, "1.25 eV": 25, "1.5 eV": 29, "2 eV": 19, "3 eV": 18, "5 eV": 6.5}, "colour_CIELAB": {"L*": 77, "a*": 2, "b*": -4, "C*": 5}, "sunlight_absorbed_by_an_opaque_piece_percent": 44, "daylight_through_a_10_nm_film_percent": 21, "width_of_hyperbolic_range_eV": 0.0, "absorption_of_a_small_sphere_in_water_um2_per_um3": {"400 to 700 nm": 12, "700 to 1350 nm": 4.6}, "mean_interband_ε2_from_800_to_2500_nm": 32}, "ground_state": {"method": "r²SCAN", "program": "dft", "energy_above_hull_meV_per_atom": 0, "magnetic_order": "none"}, "notes_on_the_results": {"notes": ["The free electrons' plasma energy is 3.51 eV (3.6 across c and 3.3 along c). The mean ε₁ first rises through zero at 0.49 eV, but with an ε₂ of 40 that is too damped to count as a plasmon. The lowest zero that is sharp, or has little loss, is the plasmon at 13.42 eV.", "Up to 8 eV, the mean ε₂ of the transitions between bands has local peaks of 40 at 0.8 eV, 23 at 2.5 eV and 7.9 at 5.4 eV. It is already over 1 at 0.3 eV, the lowest energy that is looked at, so no onset is given. A clear window, in which it stays under 1 just above the plasmon, is looked for only where the plasmon lies under 5 eV.", "At 633 nm, by axis, ε is 5.9 + 21i across c and −5.7 + 18i along c. Depending on the polarisation, it reflects 51% across c and 59% along c, a contrast of 9 points by the unrounded values.", "Between 0.5 and 5 eV, a small sphere of it in water absorbs with its most prominent peak at 4.12 eV, where its cross-section for each volume is 68 μm² per μm³ and ε is −2.5 + 6.1i for the polarisation that absorbs most. The sphere's plasmon needs ε₁ near −3.5 and a small ε₂.", "From 4.29 eV to 4.99 eV, ε₁ is negative for one polarisation and positive for another, and that is the widest of several such stretches. But to count as hyperbolic it has to be larger in size than ε₂ in both, and no such range is 0.05 eV wide. Within that stretch it comes nearest at 4.49 eV, where ε is −1.3 + 6.7i across c and 1.2 + 6.2i along c."]}, "run_times": {"this_property": ["r²SCAN single point with independent-particle optics (6 atoms, 484 k-points, 56 empty bands, k·p interpolation between the k-points): 19 min on 4 vCPUs (AMD EPYC)."]}}